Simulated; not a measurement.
{"formula": "InF", "space_group": "Pnma", "property": "orbital make-up of the electronic states", "method": {"name": "r²SCAN+rVV10, with Löwdin's projections of the states", "program": "our DFT code", "known_error": "In our tests on 61 crystals, our DFT code and VASP agreed within 0.05 eV on a centre and 1 point on a share nine times in ten, but another choice of orbitals often changes a share by 10 to 60% of itself, and typically moves a centre by 0.1 eV, or by 0.3 for an early metal's d and 0.7 for a metal's p."}, "notes": ["Our DFT code projects the states on free atoms' orbitals, made orthogonal by Löwdin's method, and our own script averages over energy, so counts and shares are approximate.", "A shell's centre is the mean energy of the middle 80% of its filled states, over all its element's atoms, and its marks are the means around their 10% and 90% points. Its count includes its share of the bonds, so a formally empty shell has one too.", "What a shell has below the lowest energy that is counted, as in the 2s bands of N, O and F, is left out, so its count can be short.", "Energies are from the Fermi level, and states are counted down to −12 eV, or −17 for In 5s. A shell may have gaps between its marks, so its centre is a mean and needn't be a level. Weight in a distant band can pull a mark far out, and the centre too.", "Densities of states are of both spins, and are converged to about 5%, except beside narrow peaks and in dips. Those at the Fermi level are averaged over about 0.1 eV, so beside a steep edge they take in its tail.", "The rest of the states lies in shells that aren't named, such as most elements' outer s, or in no orbital, as between the atoms.", "These states are calculated without spin–orbit coupling, which would split In 5p."], "caution": "The crystal's structure or ground state is in some doubt; see the notes after the results.", "structure": {"cell": {"a": 4.664, "b": 4.092, "c": 7.914}, "sites": [["In", "4c", 0.2193, 0.25, 0.1129], ["F", "4c", 0.5204, 0.25, 0.8947]], "relaxed_in": "r²SCAN+rVV10", "starting_structure": "a calculated one from the Alexandria database"}, "values": {"filled_shells": {"In 5s": {"electrons_per_atom": 1.3, "centre_eV": -4.71, "lower_mark_eV": -8.5, "upper_mark_eV": -1.8}, "In 5p": {"electrons_per_atom": 1.0, "centre_eV": -4.78, "lower_mark_eV": -7.9, "upper_mark_eV": -1.8}, "F 2p": {"electrons_per_atom": 5.5, "centre_eV": -6.71, "lower_mark_eV": -8.3, "upper_mark_eV": -5.1}}, "states_at_the_fermi_level_per_eV_per_atom": 0.074, "mean_states_per_eV_per_atom_in_ranges_from_the_fermi_level": {"−1.5 to 0 eV": 0.054, "−0.3 to 0 eV": 0.043, "0 to 0.3 eV": 0.11, "0 to 1.5 eV": 0.34}, "shares_at_the_fermi_level_percent": {"In 5p": 65, "In 5s": 20, "F 2p": 8, "the rest": 7}, "states_at_the_fermi_level_per_eV_per_atom_of_its_element": {"In 5s": 0.029, "In 5p": 0.096, "F 2p": 0.012}}, "ground_state": {"method": "r²SCAN+rVV10", "program": "our DFT code", "energy_above_hull_meV_per_atom": 69, "magnetic_order": "none"}, "notes_on_the_results": {"notes": ["Within 1.5 eV of the Fermi level the density of states, per eV and atom and averaged over about 0.1 eV, is highest (0.56) at +1.45 eV. Within 1.5 eV of the Fermi level it is lowest (0.028) at −0.30 eV.", "The remaining notes are on the crystal's structure and ground state.", "Another structure of this formula, one built by analogy with a form of TlF, in space group Pbcm, lies 33 meV per atom below the crystal."]}, "run_times": {"this_property": ["Our DFT code, r²SCAN+rVV10 single point with density of states (8 atoms, 360 k-points, 2,016-point k-mesh for the density of states): 21 s on 16 vCPUs (Intel Xeon)."]}}